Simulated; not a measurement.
{"formula": "CaAcAgTe3", "space_group": "P2_1/m", "property": "point defect", "of": {"defect": "Ag vacancy"}, "method": {"name": "DD-RSH-CAM supercell at one k-point, with the atoms held where r²SCAN+rVV10 left them after a search in PBEsol, and corrected for its size", "program": "VASP 6.6.1, with our DFT code for the band gap and the permittivities, and pydefect 0.10.1 for the correction", "known_error": "This sort of defect wasn't checked systematically, but donors' levels deeper than 0.1 eV were 0.4 eV from measured ones on average, and anion vacancies' 0.2 eV."}, "notes": ["Charges from +1 to −1 were calculated, in a supercell of 48 atoms whose images lie 11.8 Å apart. There, at one mean-value k-point, away from Γ, VASP relaxed seven defect structures with PBEsol, and then, with r²SCAN+rVV10, the best at each charge that the defect held. A relaxation stops, often at its first step in the second functional, once it is predicted to gain under 4 meV more in the first or 8 meV in the second, and that gain is counted. One that runs out of steps may have up to 50 meV left. The size correction (after Kumagai and Oba) uses a static permittivity of 12.0 to 15.8 by axis.", "The remaining notes are on the crystal's structure and ground state.", "r²SCAN+rVV10 puts Cu's and Ag's filled d levels too high, so such a compound's gap is typically 0.6 to 1.1 eV too narrow, and can close.", "With spin–orbit coupling a gap in r²SCAN+rVV10 is usually too narrow, so it needn't be nearer the real one than the gap without."], "values": {"host_band_gap_eV": 1.69, "stable_charges": [0, -1], "further_charges_may_be_stable": true, "transition_levels": [{"charges": "0/-1", "above_valence_band_eV": 0.06, "below_conduction_band_eV": 1.63}]}, "structure": {"cell": {"a": 9.079, "b": 4.47, "c": 9.881, "beta": 103.24}, "sites": [["Ag", "2e", 0.0786, 0.25, 0.0779], ["Ca", "2e", 0.6677, 0.25, 0.6609], ["Ac", "2e", 0.1873, 0.25, 0.7414], ["Te", "2e", 0.093, 0.25, 0.3696], ["Te", "2e", 0.5739, 0.25, 0.3353], ["Te", "2e", 0.7505, 0.25, 0.9899]], "relaxed_in": "r²SCAN+rVV10", "starting_structure": "a calculated one from the Alexandria database"}, "ground_state": {"method": "r²SCAN+rVV10", "program": "our DFT code", "energy_above_hull_meV_per_atom": 21, "magnetic_order": "none"}, "notes_on_the_results": {"notes": ["VASP then ran DD-RSH-CAM on two of the defect's structures and on the perfect cell, with the atoms held. Those are the states that were stable in r²SCAN or might become so, and the hybrid hasn't tested any other charge. The valence-band top is the perfect cell's highest level, moved by r²SCAN's step from its k-point to the true top, and the gap of 1.7 eV is DD-RSH-CAM's by our DFT code. These values leave out spin–orbit coupling, which narrows the ground state's gap by 0.21 eV. DD-RSH-CAM's share of exact exchange falls from 100% at short range to 13% at long range, which is the inverse of the crystal's electronic permittivity, and is half way between at 0.4 Å.", "As the Fermi level rises through the gap, the defect's charge goes from 0 to −1. (0/−1) lies 0.06 eV above the valence-band top and 1.63 eV below the conduction-band bottom. No positive state was found to be stable in the gap (but no starting structure put a second hole into the first one's distortion).", "Counting from the valence-band top, the study from r²SCAN+rVV10's energies, in HSE06's gap of 1.5 eV, has (0/−1) at 0.09 eV. That puts (0/−1) 1.39 eV below HSE06's conduction-band bottom. That study's energy at a charge of 0 isn't plain r²SCAN's, whose self-interaction tends to spread a carrier. The trapped hole's energy is taken from its orbital, as calculated in the same structure without that carrier.", "At a charge of −1, its 4 nearest Te (at first 2.86 to 2.91 Å away) move by under 0.05 Å on average, and its 2 nearest Ag (at first 2.90 Å away) move about 0.05 Å inwards. At a charge of 0, with one unpaired electron and 58% of the atoms' spin on two Te, its 4 nearest Te (at first 2.86 to 2.91 Å away) move by up to 0.5 Å inwards, and its 2 nearest Ag (at first 2.90 Å away) move about 0.05 Å outwards."]}, "run_times": {"this_property": ["Our DFT code, r²SCAN DFPT permittivity and Born charges with their ground state (12 atoms, 72 k-points, 192-point k-mesh for the field's response in a reduced basis): 9.5 min on 16 vCPUs (Intel Xeon).", "Our DFT code, RPA@r²SCAN dielectric matrix at one q-point with its ground state (12 atoms, 2 k-points, 1,628 empty bands, 150 eV screening cutoff): 90 s on 16 vCPUs (Intel Xeon).", "Our DFT code, DD-RSH-CAM single point (12 atoms, 30 k-points): 4.3 min on 16 vCPUs (Intel Xeon).", "Our DFT code, DD-RSH-CAM's screened stand-in single point with band energies (12 atoms, 30 k-points, bands at 3 k-points): 3.8 min on 32 vCPUs (Intel Xeon).", "Our DFT code, r²SCAN single point, 2 runs (12 atoms): 26 s (30 k-points) and 66 s (100 k-points) on 4 vCPUs (Intel Xeon).", "Our DFT code, r²SCAN single point with band energies (12 atoms, 30 k-points, bands at 68 k-points): 12 s on 16 vCPUs (AMD EPYC).", "Our DFT code, r²SCAN single point with band energies, 3 runs (12 atoms): from 30 s (30 k-points, bands at 20 k-points) to 34 s (48 k-points, bands at 4 k-points) on 4 vCPUs (Intel Xeon), summing to 98 s.", "Our DFT code, HSE06 single point with band energies (12 atoms, 30 k-points, bands at 3 k-points): 2.8 min on 32 vCPUs (Intel Xeon).", "Our DFT code, r²SCAN DFPT Γ-point phonons, permittivity and Born charges with their ground state (12 atoms, 72 k-points, 192-point k-mesh for the field's response in a reduced basis): 14 min on 16 vCPUs (AMD EPYC).", "pydefect, finite-size charge corrections, 13 runs: 2 to 4 s each on 4 vCPUs (Intel Xeon), summing to 38 s.", "Its runs, timed or not, include those on the perfect crystal, and the semilocal search for the defect's structures."]}}